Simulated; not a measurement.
{"formula": "Rh5Ir", "space_group": "Amm2", "property": "Bader charges", "method": {"name": "r²SCAN, with Bader's analysis of the density", "program": "our DFT code", "known_error": "In our tests on over 100 crystals, our DFT code's and VASP's mean charges of an element differed by 0.01 e in the median, and by about 0.3 e at most, in perchlorates, where our DFT code's match a calculation with all the electrons."}, "notes": ["A Bader charge is not an oxidation state: in a salt it's usually smaller, and in an alloy it also counts how the atoms share the space.", "Our own script averages the atoms' charges, and gives any maximum of the density on a bond between two like atoms of a non-metal or metalloid to those atoms.", "Electrons between the atoms, as in an electride, count as an atom's unless the density has a maximum there.", "The values leave out spin–orbit coupling."], "caution": "The crystal's structure or ground state is in some doubt; see the notes after the results.", "structure": {"cell": {"a": 4.362, "b": 2.707, "c": 14.065}, "sites": [["Rh", "2a", 0, 0, 0], ["Rh", "2a", 0, 0, 0.3326], ["Rh", "2a", 0, 0, 0.6651], ["Rh", "2b", 0.5, 0, 0.111], ["Rh", "2b", 0.5, 0, 0.4428], ["Ir", "2b", 0.5, 0, 0.777]], "relaxed_in": "r²SCAN", "starting_structure": "a calculated one from the Alexandria database"}, "values": {"mean_charges_e": {"Rh": 0.03, "Ir": -0.13}, "mean_basin_volumes_Å3": {"Rh": 13.6, "Ir": 15.1}}, "ground_state": {"method": "r²SCAN", "program": "our DFT code", "energy_above_hull_meV_per_atom": 54, "magnetic_order": "none"}, "notes_on_the_results": {"notes": ["The remaining notes are on the crystal's structure and ground state.", "Another structure of this formula, one from Alexandria in space group Cmmm, lies 50 meV per atom below the crystal."]}, "run_times": {"this_property": ["Our DFT code, r²SCAN single point with Bader charges (6 atoms, 1,080 k-points): 56 s on 4 vCPUs (Intel Xeon)."]}}